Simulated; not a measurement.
{"formula": "Li2Mg2PdCuSn2", "space_group": "P-4m2", "property": "Mössbauer parameters", "of": {"nucleus": "119Sn"}, "method": {"name": "r²SCAN", "program": "dft", "known_error": "In our tests its isomer shifts missed 27 measured ones by 0.12 mm/s on average, and its splittings were typically a quarter off, and too large for tin(II)."}, "notes": ["The parameters are for atoms at rest. Velocities are for the γ ray of 23.87 keV. The splitting has the sign of eQVzz, for the excited level's tabulated quadrupole moment Q of −132 mb (Stone, IAEA, INDC(NDS)-0833, 2021).", "The isomer shift is against CaSnO₃ or SnO₂, from the density at the nucleus by a straight line that is fitted to the measured shifts of 27 sites. How well it ranks similar crystals hasn't been tested.", "Spin–orbit coupling is left out, which can move the gradients at and beside Sn. In our tests it moved some heavy elements' by next to nothing, and Bi's in Bi₂Se₃ by over half."], "values": {"sites": {"Sn": {"isomer_shift_mm_per_s": 1.62, "quadrupole_splitting_mm_per_s": -0.18, "Vzz_1e21_V_per_m2": 2.0, "asymmetry": 0.62, "Vzz_axis": "at right angles to c"}}}, "structure": {"cell": {"a": 4.549, "c": 6.417}, "sites": [["Li", "1a", 0, 0, 0], ["Li", "1c", 0.5, 0.5, 0.5], ["Mg", "2g", 0, 0.5, 0.2465], ["Pd", "1b", 0.5, 0.5, 0], ["Cu", "1d", 0, 0, 0.5], ["Sn", "2g", 0, 0.5, 0.7441]], "relaxed_in": "r²SCAN", "starting_structure": "a calculated one from the Open Quantum Materials Database"}, "ground_state": {"method": "r²SCAN", "program": "dft", "energy_above_hull_meV_per_atom": 6, "magnetic_order": "none"}, "notes_on_the_results": {"notes": ["By Löwdin's projections, Sn's valence shell holds 1.53 s and 3.96 p electrons, of which the p orbital along the axis of Vzz holds 1.33 electrons, and the two across it 1.31 each on average. These counts move charge from anions to cations, so they compare only between sites with like neighbours, and to about 0.03 electron. In our tests an imbalance of under 0.2 electron followed the gradient poorly. In a few test crystals an s electron was worth about +3.6 mm/s of shift, and a p electron −0.4."]}, "run_times": {"this_property": ["r²SCAN single point with electric field gradients (8 atoms, 2,916 k-points): 30 s on 16 vCPUs (Intel Xeon).", "r²SCAN single point with electric field gradients (8 atoms, 1,372 k-points): 34 s on 4 vCPUs (Intel Xeon).", "r²SCAN single point (8 atoms, 640 k-points): 28 s on 4 vCPUs (AMD EPYC).", "Together these used 12 vCPU-minutes."]}}